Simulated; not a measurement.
{"material": "amorphous Si₅₀Ca₂₇B₁₄Y₉ oxynitride with 39% N", "nominal_atomic_percent": {"B": 5.95, "Ca": 11.48, "N": 22.41, "O": 35.06, "Si": 21.26, "Y": 3.83}, "how_its_cells_were_made": "The learned potential PET-MAD-S 1.6 cooled 6 melts of about 99 atoms (starting temperature 3700 to 4500 K) at 100 to 120 K/ps, with its pressure corrected to DFT's, to 45% of their starting temperature, and then to 300 K in a few ps. VASP, in r²SCAN+rVV10 without spin, then relaxed each glass's atoms and volume at 0 K. Springs kept the hot anions from pairing. So fast a quench leaves more disorder than a real glass has, and the composition may really crystallise or unmix.", "caution": "Some of these results are doubtful; see the notes after them.", "cell": "Number 6 of 6. One cell's values scatter about the glass's.", "atoms_in_the_cell": {"B": 6, "Ca": 11, "N": 22, "O": 35, "Si": 21, "Y": 4}, "structure": {"method": "A learned potential's quench, last relaxed in r²SCAN+rVV10 by our DFT code.", "cubic_cell_side_angstrom": 10.808, "positions_angstrom": {"B": [[6.58, 1.12, 3.7], [0.63, 7.54, 9.17], [8.91, 1.15, 4.12], [0.61, 8.04, 6.87], [9.65, 0.01, 8.37], [8.61, 7.33, 1.35]], "Ca": [[3.24, 6.9, 7.45], [6.93, 10.49, 6.53], [10.31, 5.22, 7.8], [7.64, 0.81, 10.24], [5.3, 4.13, 9.77], [4.12, 2.38, 4.97], [1.76, 10.14, 9.46], [7.67, 9.17, 3.08], [0.84, 1.39, 6.51], [4.2, 7.21, 0.84], [8.01, 4.16, 4.91]], "N": [[0.79, 3.27, 8.07], [0.8, 9.08, 3.32], [10.4, 8.43, 9.74], [9.3, 3.12, 9.73], [7.62, 0.51, 4.3], [4.64, 6.55, 5.24], [5.5, 1.62, 3.18], [8.55, 10.08, 8.29], [9.17, 8.59, 1.43], [0.66, 10.26, 0.73], [5.19, 5.8, 2.71], [10.68, 0.81, 8.58], [9.24, 2.48, 3.61], [3.26, 8.14, 2.87], [5.71, 0.52, 0.63], [7.6, 7.68, 9.28], [6.04, 8.4, 7.04], [10.18, 0.43, 4.48], [9.76, 7.67, 7.25], [0.92, 6.23, 9.48], [0.71, 9.38, 6.07], [1.04, 7.53, 1.11]], "O": [[7.53, 6.78, 5.45], [3.94, 0.65, 9.24], [1.25, 6.24, 3.43], [5.12, 0.85, 6.66], [0.8, 2.05, 10.66], [2.8, 4.76, 7.04], [2.73, 10.53, 7.26], [4.89, 3.2, 0.91], [0.96, 2.82, 4.75], [5.8, 9.64, 9.41], [9.3, 1.28, 0.97], [4.86, 7.12, 9.2], [3.37, 8.68, 5.56], [2.8, 5.57, 0.58], [3.15, 3.56, 9.5], [7.55, 7.04, 2.22], [5.74, 8.58, 4.37], [0.5, 4.63, 0.97], [7.6, 5.02, 9.06], [9.79, 5.69, 5.37], [3.31, 1.44, 1.71], [8.57, 3.58, 7.1], [5.77, 4.07, 4.93], [3.06, 2.22, 7.24], [7.66, 4.43, 2.25], [1.17, 6.87, 6.32], [1.37, 8.27, 8.17], [9.3, 8.52, 4.74], [8.88, 6.26, 0.4], [2.5, 0.29, 4.7], [3.56, 9.57, 0.18], [0.75, 1.67, 2.32], [3.33, 4.34, 4.12], [6.35, 5.87, 0.31], [6.77, 2.53, 8.95]], "Si": [[1.54, 7.65, 2.79], [4.76, 10.48, 10.37], [1.22, 5.99, 0.32], [3.88, 0.86, 7.63], [10.66, 9.53, 4.58], [4.77, 5.12, 4.19], [0.06, 0.97, 0.94], [4.94, 1.71, 1.56], [6.01, 8.15, 8.69], [7.63, 6.23, 10.13], [4.14, 7.95, 4.28], [2.33, 9.89, 5.76], [9.14, 7.14, 5.71], [10.75, 2.42, 9.24], [6.06, 7.48, 5.67], [6.63, 5.64, 1.99], [2.43, 3.58, 8.06], [0.03, 1.93, 3.79], [10.66, 8.74, 0.65], [9.05, 8.44, 8.65], [8.06, 3.44, 8.61]], "Y": [[1.44, 5.05, 5.09], [2.56, 3.42, 0.87], [2.47, 10.33, 2.32], [9.38, 3.62, 1.3]]}}, "density": {"method": "The volume that VASP's r²SCAN+rVV10 gave after the learned potential's quench.", "known_error": "It was 4% from the measured density (root mean square) in 45 oxide glasses and dense films.", "g_per_cm3": 3.05}, "thermal_conductivity": {"method": "Calculated by the harmonic theory of Allen and Feldman, in r²SCAN+rVV10 without spin, by our plane-wave PAW DFT code. That relaxed the cell's atoms again at its volume, to 0.003 eV/Å, and found its force constants by perturbation theory, at 500 eV and Γ. They were interpolated to 4×4×4 wavevectors, with the long-ranged forces of the Born charges. A mode's diffusivity sums its couplings to the others by the heat flux, and we gave that sum's delta function a Gaussian's standard deviation of 1.4 meV, which is four spacings of the lower half of the modes. The modes have Bose–Einstein statistics, and the structure is frozen at every temperature. Anharmonicity, the long free paths of sound waves, any electrons' heat and a film's interfaces are left out.", "known_error": "It usually reads low, and it failed its check on films. For about 55 bulk oxide glasses at room temperature, it gave a median 0.8 of the measured value, and 0.65 to 1.1 for eight in ten. About a quarter of those were measured as diffusivities, which we multiplied by our own heat capacities. For 19 oxide and nitride films the median was 0.8 too, but that range was 0.5 to 1.6, and it predicted the changes between one laboratory's films no better than assuming none. In–Zn and In–Ga–Zn oxides read 0.45 to 0.75, and no oxide of Hf or Zr could be checked. Other temperatures are nearly unchecked, and the cold values can be much lower still, as Si₃N₄'s was at 100 K.", "at_300_k_w_per_m_k": 0.832, "along_x_y_and_z_at_300_k_w_per_m_k": [0.805, 0.841, 0.849], "by_temperature_w_per_m_k": {"100 K": 0.426, "150 K": 0.588, "200 K": 0.698, "250 K": 0.775, "300 K": 0.832, "400 K": 0.908, "500 K": 0.954, "600 K": 0.984}}, "dielectric_response": {"method": "Perturbation theory in r²SCAN+rVV10 by our DFT code, on a shifted 2×2×2 mesh, with the ions' part from the harmonic modes at Γ. One soft mode can dominate that part in a cell.", "known_error": "These weren't themselves checked against measurements. In 356 oxide cells both constants were a median 2% above those of a method in VASP, whose static constant erred by about 25% against measured oxides. That one was 1.6 to 1.8 times too high for five of nine films with much La or Zr, and only 0.4 to 0.6 of the four highest measured constants, those of Nb₂O₅, SrTa₂O₆, LaLuO₃ and a bismuth borate.", "electronic_dielectric_constant": 3.24, "static_dielectric_constant": 9.77, "mean_born_charges_e": {"B": 1.83, "Ca": 2.4, "N": -2.24, "O": -1.96, "Si": 3.13, "Y": 3.73}}, "notes_on_the_results": {"caution": ["In this cell, as last relaxed in r²SCAN+rVV10 by our DFT code, boron has only two neighbours within 2 Å at 2 of 6 sites. The learned potential's fast quench often leaves such atoms, which a real glass needn't have. In r²SCAN+rVV10, cells with them typically have a harmonic mode at 1,800 to 2,100 cm⁻¹, which cells without them lack."]}, "run_times": ["r²SCAN+rVV10 relaxation, perturbation theory with a field and Allen–Feldman sums in our DFT code (99 atoms): 376 s on 16 vCPUs (AMD EPYC)."]}